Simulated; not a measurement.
{"formula": "Fe2CoAlC", "space_group": "P4/mmm", "property": "band gap", "method": {"name": "HSE06, without phonons or spin–orbit coupling", "program": "dft", "known_error": "In our tests HSE06 closed several narrow gaps, of up to 0.3 eV, and an optical one of 0.75 eV. A zero can also be false where the real crystal has a lower symmetry."}, "notes": ["The remaining notes are on the crystal's structure and ground state.", "r²SCAN puts the magnetic metals Cr, Fe and Co too low in energy beside many of their compounds, so one that has been made can seem unstable, most of all where that element is among its competing phases.", "r²SCAN can give a metal moments that are too large, or that the real one lacks, and can choose the wrong order."], "caution": "The crystal's structure or ground state is in some doubt; see the notes after the results.", "structure": {"cell": {"a": 3.789, "c": 3.77}, "sites": [["Fe", "2e", 0, 0.5, 0.5], ["Co", "1a", 0, 0, 0], ["Al", "1c", 0.5, 0.5, 0], ["C", "1b", 0, 0, 0.5]], "relaxed_in": "r²SCAN", "starting_structure": "a calculated one from the Alexandria database"}, "values": {"band_gap_eV": 0.0}, "ground_state": {"method": "r²SCAN", "program": "dft", "energy_above_hull_meV_per_atom": 200, "band_gap_eV": 0.0, "magnetic_order": "antiferromagnetic"}, "notes_on_the_results": {"notes": ["HSE06's result is from a start with a U on the d or f orbitals (but none in the result), which ends 7 meV per atom below the usual start, with no atom moved.", "The remaining notes are on the crystal's structure and ground state.", "In its magnetic order, a distortion strains the crystal by up to 2.5%, which is averaged out in the structure that is given."]}, "run_times": {"this_property": ["HSE06 single point with band energies, 2 runs (10 atoms, 5×5×5 k-mesh, bands at 14 k-points, spin-polarised): 54 to 55 s each on 16 vCPUs (AMD EPYC).", "HSE06 single point (10 atoms, 5×5×5 k-mesh, spin-polarised): 34 s on 16 vCPUs (AMD EPYC).", "Together these used 38 vCPU-minutes."]}}